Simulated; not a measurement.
{"formula": "Na2PuO2Cl4", "space_group": "C2/m", "property": "magnetic ground state among collinear orders", "method": {"name": "r²SCAN", "program": "dft", "known_error": "On compounds of Ce, Yb and the actinides in our tests, it told rightly whether a magnet has a net moment or is an antiferromagnet in 29 of 41, and gave moments to 30 of 43 that have no magnetic order."}, "notes": ["The moments are spins alone, and a site's is that within a sphere whose radius is about 0.4 of its atom's shortest bond.", "The values with spin–orbit coupling rest on a further run, with no atom moved and the spins started along c. All the others leave it out. A small change in an actinide's spin doesn't show that the coupling matters little.", "A partly filled 5f shell has several states in r²SCAN, and a calculation can end in one that is up to 0.1 eV per atom above the lowest, with another gap and another ranking of the magnetic orders.", "The moments on plutonium are the spins alone, without the orbital moment, which opposes the spin and is usually as large or larger. The real moments on plutonium, and their order, may be quite different, or they may vanish.", "r²SCAN puts the filled 5f levels of plutonium too high and the empty ones too low, so the real gap may be much wider than r²SCAN's, as it was by 1.5 to 2 eV in our tests of three dioxides."], "caution": "Some of these results are doubtful; see the notes after them.", "values": {"magnetic_order": "ferromagnetic", "kind_of_order_is_decided_in_this_method": false, "net_moment_μB_per_formula_unit": 2.0, "magnetisation_T": 0.11, "site_moments_μB": {"Pu": 1.61, "O": -0.1}, "with_spin_orbit": {"sizes_of_spin_moments_μB": {"Pu": 1.5}, "net_spin_moment_μB_per_formula_unit": 1.89}, "without_it_on_the_same_k_points": {"sizes_of_spin_moments_μB": {"Pu": 1.61}, "net_spin_moment_μB_per_formula_unit": 2.0}, "list_of_orders": [{"order": "spins opposed in none of the Pu–Pu pairs at 4.74 Å and half at 7.10 Å", "energy_meV_per_magnetic_atom": -0.1}, {"order": "spins opposed in none of the Pu–Pu pairs at 4.74 Å and all at 7.10 Å", "energy_meV_per_magnetic_atom": 0.0}, {"order": "parallel spins", "energy_meV_per_magnetic_atom": 0}, {"order": "spins opposed in all of the Pu–Pu pairs at 4.74 Å and all at 7.10 Å", "energy_meV_per_magnetic_atom": 0.2}]}, "structure": {"cell": {"a": 12.2, "b": 7.26, "c": 4.743, "beta": 94.5}, "sites": [["Na", "4i", 0.3145, 0, 0.2613], ["Pu", "2a", 0, 0, 0], ["O", "4i", 0.0857, 0, 0.7264], ["Cl", "8j", 0.1342, 0.2659, 0.2224]], "relaxed_in": "r²SCAN", "starting_structure": "a calculated one, made by putting other elements into a structure from the Materials Project or the Crystallography Open Database and relaxing it with the learned potential PET-OMat"}, "ground_state": {"method": "r²SCAN", "program": "dft", "energy_above_hull_meV_per_atom": 33}, "notes_on_the_results": {"notes": ["By their coarse meshes of k-points, the list's energies can be several meV off.", "The lowest orders that were compared lie within 1 meV per magnetic atom of each other, so in this method the crystal would order only below about 10 K, if at all, unless other pairs of spins couple more strongly.", "The magnetic order is undecided, since the lowest states are too close to rank with confidence. One of them has opposed spins and no net moment, and the values are for another.", "This is the lowest state found from seven collinear starts. The list's distances and energies, per Pu, are from rougher runs with fewer k-points, on the structure relaxed from parallel spins. With the full k-points, and relaxed only where that promised a gain, the best other state lies within 0.1 meV per Pu of it. The gap depends on the order: in r²SCAN and on the same k-points, another state, with opposed spins and no net moment, has a gap that is 0.17 eV wider. The list leaves out further states, from +0.2 up."]}}